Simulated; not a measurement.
{"formula": "LaCuSe2", "space_group": "P2_1/c", "property": "point defect", "of": {"defect": "La on Cu's site"}, "method": {"name": "HSE06 supercell at one k-point, with the atoms held where r²SCAN left them after a search in PBEsol, and corrected for its size", "program": "VASP 6.6.1, with our DFT code for the band gap and the permittivities, our DFT code for the step to the valence-band top, and pydefect 0.10.1 for the correction", "known_error": "This sort of defect wasn't checked systematically, but donors' levels deeper than 0.1 eV were 0.3 eV from measured ones on average, and anion vacancies' 0.5 eV. Any check of this hybrid's levels against measurement, here or in the notes, used r²SCAN's step from the supercell's highest filled level to the valence-band top. None was repeated with the hybrid's own step, which is used here. That step is calculated in our DFT code, and is taken to be the same in VASP."}, "notes": ["Charges from +2 to −2 were calculated, in a supercell of 48 atoms whose images lie 10.2 Å apart. There, at one mean-value k-point, away from Γ, VASP relaxed 21 defect structures with PBEsol, and then, with r²SCAN, the best at each charge that the defect held. A relaxation stops, often at its first step in the second functional, once it is predicted to gain under 4 meV more in the first or 8 meV in the second, and that gain is counted. One that runs out of steps may have up to 50 meV left. The size correction (after Kumagai and Oba) uses a static permittivity of 17 to 21 by axis.", "Where La has a partly filled d or f shell, its levels are less sure, since its structures and spins come from semilocal functionals, and a hybrid too can misplace such a shell. Much of the conduction-band bottom lies on La, whose 4f levels r²SCAN misplaces, so the defect's levels are less sure than usual.", "Only the nearest neighbours are listed, so longer bonds may be left out.", "The remaining notes are on the crystal's structure and ground state.", "r²SCAN puts Cu's and Ag's filled d levels too high, so such a compound's gap is typically 0.6 to 1.1 eV too narrow, and can close."], "caution": "Some of these results are doubtful; see the notes after them.", "structure": {"cell": {"a": 6.853, "b": 7.596, "c": 7.24, "beta": 97.26}, "sites": [["La", "4e", 0.191, 0.0503, 0.2999], ["Cu", "4e", 0.4314, 0.6571, 0.452], ["Se", "4e", 0.0901, 0.7249, 0.4985], ["Se", "4e", 0.4088, 0.1144, 0.7229]], "relaxed_in": "r²SCAN", "starting_structure": "a measured one from the Crystallography Open Database"}, "values": {"host_band_gap_eV": 1.72, "stable_charges": [2, 1, 0], "transition_levels": [{"charges": "+2/+1", "above_valence_band_eV": 1.36, "below_conduction_band_eV": 0.36}, {"charges": "+1/0", "above_valence_band_eV": null, "below_conduction_band_eV": null}]}, "ground_state": {"method": "r²SCAN", "program": "our DFT code", "energy_above_hull_meV_per_atom": 0, "magnetic_order": "none"}, "notes_on_the_results": {"notes": ["VASP then ran HSE06 on four of the defect's structures and on the perfect cell, with the atoms held. Those are the states that were stable in r²SCAN or might become so, with any other spin that lay lowest in PBEsol but that neither of the two could hold, and the hybrid hasn't tested any other charge. The valence-band top is the perfect cell's highest level, moved by HSE06's own step from its k-point to the true top, and the gap of 1.7 eV is HSE06's by our DFT code. The step from the perfect cell's highest filled level to the valence-band top is 0.34 eV, by two HSE06 runs in our DFT code on r²SCAN's structures: the perfect supercell at its one k-point, and the crystal's own cell on a k-mesh. Having only one k-point shifts that level, usually downwards through the exact exchange, and counting the step from it cancels that error.", "A carrier that is widely spread in r²SCAN isn't shown to be localised in the hybrid. In so small a cell its exchange with itself and the size correction then make its level too deep, so that isn't settled.", "As the Fermi level rises through the gap, the defect's charge goes from +2 to +1, then 0. (+2/+1) lies 1.36 eV above the valence-band top and 0.36 eV below the conduction-band bottom. (+1/0) isn't settled, and came out 1.51 eV above the valence-band top and 0.22 eV below the conduction-band bottom. No negative state was found to be stable in the gap (though the crossing (0/−1) lies only 0.15 eV inside the conduction band).", "Counting from the valence-band top, the study from r²SCAN's energies, in the same gap, has (+2/+1) at 1.33 eV; (+1/0) at 1.61 eV.", "At a charge of +2, it has 5 Se at 2.78 to 3.07 Å and 1 Cu at 3.14 Å, where Cu had 4 Se at 2.46 to 2.64 Å and 1 Cu at 2.63 Å, and lies 0.6 Å off the site. At a charge of +1, with one unpaired electron and 56% of the atoms' spin on two La and one Cu, it has 5 Se at 2.74 to 3.15 Å and 1 Cu at 2.98 Å, where Cu had 4 Se at 2.46 to 2.64 Å and 1 Cu at 2.63 Å, and lies 0.5 Å off the site. At a charge of 0, it has 5 Se at 2.78 to 3.30 Å and 1 Cu at 2.85 Å, where Cu had 4 Se at 2.46 to 2.64 Å and 1 Cu at 2.63 Å, and lies 0.5 Å off the site.", "In r²SCAN another spin lay about as low at a charge of 0. The hybrid may not have been run with that spin, so such a charge may be more stable than it seems here."]}, "run_times": {"this_property": ["Our DFT code, r²SCAN single point (16 atoms, 36 k-points): 19 s on 4 vCPUs (AMD EPYC).", "Our DFT code, HSE06 single point with band energies (16 atoms, 40 k-points, bands at 1 k-point): 4.7 min on 16 vCPUs (AMD EPYC).", "Our DFT code, r²SCAN single point with band energies (16 atoms, 60 k-points, bands at 4 k-points): 26 s on 4 vCPUs (AMD EPYC).", "Our DFT code, r²SCAN DFPT Γ-point phonons, permittivity and Born charges with their ground state (16 atoms, 60 k-points, further k-points of its own for the field's response): 4.2 min on 16 vCPUs (AMD EPYC).", "pydefect, finite-size charge corrections, 24 runs: 2 to 3 s each on 4 vCPUs, summing to 52 s.", "Our DFT code, HSE06 single point of the perfect supercell for the step to the valence-band top (48 atoms, 1 k-point): 42 s on 16 vCPUs (Intel Xeon).", "Our DFT code, HSE06 single point with band edges for the step to the valence-band top (16 atoms, 64 k-points): 80 s on 16 vCPUs (Intel Xeon).", "Its runs, timed or not, include those on the perfect crystal, and the semilocal search for the defect's structures."]}}